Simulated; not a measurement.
{"formula": "LiZrPtTl", "space_group": "F-43m", "property": "relaxed structure and formation energy", "method": {"name": "r²SCAN", "program": "our DFT code", "known_error": "On alloys and other crystals with few anions or none in our tests, it missed measured formation enthalpies by 0.05 eV per atom and volumes by 1.5% on average. Its competing phases and elements may have used any of our builds. Put on one zero, their energies agreed within 0.13 meV per atom in nine of ten, but about one magnetic run in fifty ended in another state."}, "notes": ["A learned potential took the relaxation's first steps, and DFT finished it. No distortion of lower symmetry was looked for, except any that an order of spins or orbitals brings, so the crystal may be unstable against one.", "The values with spin–orbit coupling rest on a further run, with no atom moved. All the others leave it out. In our tests on six compounds, our DFT code and VASP differed by 0.01 eV per atom on average in the coupling's effect on the formation energy.", "The hull is built from a list of measured and predicted phases of these elements, in the same method. Most of those were relaxed by a learned potential and then loosely by DFT, which in a few left the potential's cell as it was.", "In our tests the cohesive energies of 22 transition metals missed by 0.4 eV per atom on average, and a compound carries its elements' errors in proportion.", "Without spin–orbit coupling, which lowers free atoms of Tl, Pb, Bi and Po, the cohesive energy is too high.", "Our list of phases has no other structure of this formula, so none was compared.", "In an intermetallic compound, boride, carbide or silicide of a transition metal, the gap in r²SCAN can be too wide as well as too narrow."], "values": {"formation_energy_eV_per_atom": -0.65, "energy_above_hull_meV_per_atom": 78, "cohesive_energy_eV_per_atom": 4.41, "band_gap_eV": 1.11, "gap_is_direct": false, "least_direct_gap_eV": 1.82, "density_g_per_cm3": 11.75, "volume_Å3_per_atom": 17.58, "magnetic_order": "none", "formation_energy_with_spin_orbit_eV_per_atom": -0.666, "band_gap_with_spin_orbit_eV": 1.12, "least_direct_gap_with_spin_orbit_eV": 1.76, "dimensions_of_bonding": 3, "is_polar": false, "nearest_neighbours_Å": {"Li–Tl": 2.84, "Li–Zr": 2.84, "Zr–Pt": 2.84}, "neighbours": {"Li": "4 Tl at 2.84 Å, 4 Zr at 2.84 Å and 6 Pt at 3.28 Å", "Zr": "4 Li at 2.84 Å, 4 Pt at 2.84 Å and 6 Tl at 3.28 Å", "Pt": "4 Zr at 2.84 Å, 4 Tl at 2.84 Å and 6 Li at 3.28 Å", "Tl": "4 Li at 2.84 Å, 4 Pt at 2.84 Å and 6 Zr at 3.28 Å"}, "lowest_mixture_of_other_formulas": [{"formula": "LiTl", "space_group": "Pm-3m", "share_of_atoms": 0.5, "formation_energy_eV_per_atom": -0.251, "structure_is_from": "the Materials Project"}, {"formula": "ZrPt", "space_group": "Cmcm", "share_of_atoms": 0.5, "formation_energy_eV_per_atom": -1.207, "structure_is_from": "the Materials Project"}], "energy_above_that_mixture_meV_per_atom": 78}, "structure": {"cell": {"a": 6.553}, "sites": [["Li", "4a", 0, 0, 0], ["Zr", "4c", 0.25, 0.25, 0.25], ["Pt", "4b", 0.5, 0.5, 0.5], ["Tl", "4d", 0.75, 0.75, 0.75]], "relaxed_in": "r²SCAN", "before_relaxation": {"source": "a calculated one from the Open Quantum Materials Database", "space_group": "F-43m", "cell": {"a": 6.592}, "sites": [["Li", "4a", 0, 0, 0], ["Zr", "4c", 0.25, 0.25, 0.25], ["Pt", "4b", 0.5, 0.5, 0.5], ["Tl", "4d", 0.75, 0.75, 0.75]]}}, "notes_on_the_results": {"notes": ["The formation energy is relative to bcc Li, ω-Zr (lower in r²SCAN than its usual form), fcc Pt and hcp Tl.", "No moments survive from a start with parallel spins.", "The band gap is indirect, from a point near k = (0.24, 0.24, 0) to X. The least direct gap lies at X. Here k is in the reciprocal axes of the conventional cell."]}, "run_times": {"relaxation_and_ground_state": ["The learned potential PET-MAD, first guess at the structure, which DFT may not use (4 atoms): 12 s on 4 vCPUs (AMD EPYC).", "Our DFT code, r²SCAN single point, 3 runs (4 atoms): from 4 s (5×5×5 k-mesh) to 7 s (5×5×5 k-mesh, spin-polarised) on 4 vCPUs (Intel Xeon), summing to 17 s.", "Our DFT code, r²SCAN relaxation (4 atoms, 5×5×5 k-mesh, 5 steps): 9 s on 4 vCPUs (Intel Xeon).", "Our DFT code, r²SCAN single point with band energies, 3 runs (4 atoms, 5×5×5 k-mesh): from 4 s (bands at 19 k-points) to 6 s (bands at 48 k-points) on 4 vCPUs (Intel Xeon), summing to 14 s.", "Our DFT code, r²SCAN+SOC single point with band energies (4 atoms, 5×5×5 k-mesh, bands at 9 k-points): 7 s on 4 vCPUs (Intel Xeon).", "Together these used 3.9 vCPU-minutes."]}}